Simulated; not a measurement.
{"formula": "HfO2", "space_group": "P2_1/c", "property": "phonon spectrum", "method": {"name": "harmonic phonons by finite displacements in r²SCAN", "program": "The DFT code for the forces and phonopy 4.13 for the interpolation, with our own scripts for the force constants and sums", "known_error": "In our tests of r²SCAN on insulators without moments, the highest optical frequency at Γ, without any longitudinal shift, was typically 1.3% from the measured one (91 crystals) and the entropy at 298 K 1.2% (62), with nine in ten within about 6 and 4%, but one soft polar mode was 30% too low."}, "notes": ["The force constants are from frozen waves at 8 distinct wavevectors, on a superlattice that is at least 10 Å across.", "The LO–TO splitting is from Born charges and ε∞ found by perturbation theory with r²SCAN.", "The optical frequencies at Γ are without the shift of the longitudinal modes.", "The sums over the modes are given whether or not the crystal survives to each temperature, and leave out anharmonicity and thermal expansion.", "An instability between the calculated wavevectors could be missed, as could a weak one to a uniform strain.", "The Debye temperature is that of a Debye spectrum with the same mean frequency, and can lie far from the usual one, which rests on the sound waves.", "The dispersion's lines are in the reciprocal axes of the conventional cell, and run from Γ up to the wave that doubles the primitive cell. A point with * is interpolated, which is least sure for the lowest branches, and can make a real mode imaginary. At ζ = 0 the longitudinal modes have their shift for that direction.", "Wavevectors q are in the reciprocal axes of the conventional cell.", "The values leave out spin–orbit coupling.", "The remaining notes are on the crystal's structure and ground state.", "The gap in r²SCAN is typically 20 to 30% too narrow, by our tests."], "values": {"has_imaginary_modes": false, "highest_frequency_cm-1": 803, "optical_frequencies_at_gamma_cm-1": [113, 130, 130, 131, 146, 165, 181, 227, 242, 248, 255, 256, 312, 319, 328, 337, 341, 378, 385, 395, 407, 494, 501, 510, 514, 549, 569, 598, 630, 655, 663, 731, 770], "highest_longitudinal_frequency_at_gamma_cm-1": 803, "frequencies_at_zone_boundary_cm-1": {"q = (0, 0, 1/2)": [79, 79, 101, 101, 139, 139, 173, 173, 192, 192, 209, 209, 240, 240, 288, 288, 334, 334, 384, 384, 406, 406, 464, 464, 483, 483, 507, 507, 586, 586, 648, 648, 648, 648, 750, 750], "q = (1/2, 0, 0)": [83, 105, 106, 107, 128, 135, 136, 164, 195, 198, 200, 209, 236, 247, 252, 298, 306, 337, 342, 357, 375, 423, 423, 463, 475, 506, 535, 547, 576, 576, 586, 611, 653, 676, 784, 799], "q = (0, 1/2, 0)": [88, 88, 106, 106, 146, 146, 179, 179, 197, 197, 206, 206, 234, 234, 293, 293, 333, 333, 341, 341, 387, 387, 482, 482, 492, 492, 518, 518, 555, 555, 597, 597, 728, 728, 756, 756], "q = (1/2, 1/2, 0)": [89, 89, 110, 110, 126, 126, 174, 174, 204, 204, 212, 212, 249, 249, 294, 294, 333, 333, 365, 365, 415, 415, 450, 450, 495, 495, 527, 527, 560, 560, 567, 567, 727, 727, 739, 739], "q = (1/2, 1/2, 1/2)": [90, 90, 112, 112, 117, 117, 137, 137, 209, 209, 244, 244, 265, 265, 279, 279, 374, 374, 396, 396, 454, 454, 475, 475, 486, 486, 516, 516, 524, 524, 555, 555, 712, 712, 740, 740], "q = (0, 1/2, 1/2)": [103, 103, 126, 126, 128, 128, 175, 175, 192, 192, 204, 204, 255, 255, 277, 277, 362, 362, 382, 382, 451, 451, 456, 456, 491, 491, 491, 491, 568, 568, 574, 574, 701, 701, 756, 756], "q = (1/2, 0, 1/2)": [104, 104, 116, 116, 141, 141, 168, 168, 191, 191, 207, 207, 231, 231, 316, 316, 331, 331, 389, 389, 407, 407, 464, 464, 476, 476, 522, 522, 549, 549, 611, 611, 655, 655, 785, 785]}, "dispersion_cm-1": {"(ζ, 0, 0)": {"ζ = 0": [0, 0, 0, 113, 130, 130, 131, 146, 165, 181, 242, 243, 248, 255, 256, 319, 328, 337, 341, 378, 385, 395, 407, 459, 494, 501, 514, 549, 569, 598, 618, 630, 655, 663, 770, 798], "ζ = 1/4*": [48, 59, 97, 121, 125, 131, 136, 149, 154, 191, 234, 238, 240, 245, 252, 310, 323, 333, 339, 377, 378, 402, 416, 459, 487, 501, 531, 545, 572, 585, 606, 615, 658, 669, 778, 799], "ζ = 1/2": [83, 105, 106, 107, 128, 135, 136, 164, 195, 198, 200, 209, 236, 247, 252, 298, 306, 337, 342, 357, 375, 423, 423, 463, 475, 506, 535, 547, 576, 576, 586, 611, 653, 676, 784, 799]}, "(0, ζ, 0)": {"ζ = 0": [0, 0, 0, 113, 130, 130, 131, 146, 165, 183, 227, 242, 248, 255, 278, 312, 319, 329, 337, 376, 378, 385, 395, 476, 494, 510, 514, 549, 567, 569, 630, 655, 663, 731, 741, 770], "ζ = 1/4*": [48, 59, 99, 115, 130, 139, 149, 161, 165, 188, 228, 235, 242, 248, 281, 310, 324, 324, 339, 361, 383, 384, 422, 486, 492, 499, 524, 549, 550, 570, 603, 616, 707, 732, 745, 767], "ζ = 1/2": [88, 88, 106, 106, 146, 146, 179, 179, 197, 197, 206, 206, 234, 234, 293, 293, 333, 333, 341, 341, 387, 387, 482, 482, 492, 492, 518, 518, 555, 555, 597, 597, 728, 728, 756, 756]}, "(0, 0, ζ)": {"ζ = 0": [0, 0, 0, 113, 130, 130, 131, 146, 165, 181, 229, 242, 249, 255, 256, 317, 319, 337, 341, 356, 378, 395, 407, 494, 501, 502, 514, 549, 569, 598, 630, 648, 655, 663, 733, 770], "ζ = 1/4*": [47, 48, 91, 119, 120, 137, 139, 158, 177, 188, 224, 235, 246, 250, 259, 315, 325, 345, 359, 376, 383, 391, 416, 489, 492, 503, 508, 531, 575, 595, 635, 647, 653, 659, 738, 764], "ζ = 1/2": [79, 79, 101, 101, 139, 139, 173, 173, 192, 192, 209, 209, 240, 240, 288, 288, 334, 334, 384, 384, 406, 406, 464, 464, 483, 483, 507, 507, 586, 586, 648, 648, 648, 648, 750, 750]}}, "density_of_states": {"bin_width_cm-1": 50, "percent_of_modes": [0, 5, 13, 9, 10, 6, 6, 9, 5, 8, 7, 8, 2, 3, 3, 4, 0]}, "mean_frequency_cm-1": 369, "mean_frequency_by_element_cm-1": {"Hf": 170, "O": 468}, "debye_temperature_of_the_mean_frequency_K": 707, "widest_gap_cm-1": 0, "zero_point_energy_meV_per_atom": 68.5, "vibrational_free_energy_meV_per_atom": {"50 K": 68, "100 K": 67, "200 K": 59, "298 K": 43, "600 K": -41, "1000 K": -207}, "vibrational_entropy_J_per_K_mol_atoms": {"50 K": 1.1, "100 K": 4.4, "200 K": 12.0, "298 K": 18.7, "600 K": 33.6, "1000 K": 45.7}, "isochoric_heat_capacity_J_per_K_mol_atoms": {"50 K": 2.6, "100 K": 7.4, "200 K": 14.7, "298 K": 18.8, "600 K": 23.0, "1000 K": 24.2}, "isochoric_specific_heat_at_298_K_J_per_g_K": 0.268, "mean_on_site_force_constant_N_per_m": {"Hf": 381, "O": 232}, "rms_displacement_along_one_axis_at_298_K_Å": {"Hf": 0.051, "O": 0.07}, "rms_displacement_along_one_axis_at_0_K_Å": {"Hf": 0.026, "O": 0.052}, "rms_displacement_by_axis_at_298_K_Å": {"Hf": {"a": 0.052, "b": 0.05, "c": 0.052}, "O": {"a": 0.068, "b": 0.071, "c": 0.071}}}, "measured": ["The measured heat capacity is 20.1 J/(K·mol of atoms), at 298 K (quoted by the CRC Handbook of Chemistry and Physics, 2000).", "The measured highest Raman-active phonon that isn't an LO mode is 773 cm⁻¹, by Raman scattering, on a single crystal (quoted by Zhao and Vanderbilt, arXiv:cond-mat/0202454, 2002).", "A measured heat capacity is at constant pressure, and so tends to lie above one at constant volume. It also includes any share of the spins and of the conduction electrons.", "A measured frequency includes anharmonicity, which a harmonic one leaves out, and a mode that the measurement doesn't see can lie higher.", "Measured: Debye temperature 484 K (polycrystal, from elastic constants, from sonic-resonance elastic moduli).", "Measured: heat capacity 60.3 J/(mol K), or 20.1 J/(K·mol of atoms) (298.15 K, evaluated compilation).", "Measured: heat capacity 60.3 J/(mol K) (298.15 K, evaluated compilation).", "Measured: highest zone-centre phonon 773 cm⁻¹ (Raman scattering).", "Measured: highest zone-centre phonon 774 cm⁻¹ (monoclinic, highest Raman-active mode, Raman spectroscopy).", "Measured: standard entropy 14.18 cal/(mol K), or 19.78 J/(K·mol of atoms) (monoclinic, 298 K).", "Measured: standard entropy 14.18 cal/(mol K) (monoclinic, 298 K)."], "structure": {"cell": {"a": 5.114, "b": 5.181, "c": 5.296, "beta": 99.49}, "sites": [["Hf", "4e", 0.2238, 0.0419, 0.2919], ["O", "4e", 0.0521, 0.7424, 0.5214], ["O", "4e", 0.4302, 0.1665, 0.6558]], "relaxed_in": "r²SCAN", "starting_structure": "a measured one from the Crystallography Open Database"}, "ground_state": {"method": "r²SCAN", "program": "dft", "energy_above_hull_meV_per_atom": 0, "magnetic_order": "none"}, "notes_on_the_results": {"notes": ["The zone's boundary is listed only where a wave doubles the cell. The softest mode there has 93% of its kinetic energy on Hf. Hf moves furthest.", "The spectrum has no gap wider than 6 cm⁻¹."]}, "run_times": {"this_property": ["r²SCAN single point, 19 runs (12 atoms, 96 k-points): 22 to 61 s each on 4 vCPUs, summing to 12 min.", "r²SCAN single point, 63 runs (24 atoms, 48 k-points): 11 to 28 s each on 16 vCPUs, summing to 21 min.", "r²SCAN DFPT permittivity and Born charges with their ground state (12 atoms, 72 k-points, 288-point k-mesh for the field's response in a reduced basis): 1.9 min on 16 vCPUs (AMD EPYC).", "phonopy, phonon spectrum and thermal properties from given force constants (12 atoms): 10 s on 4 vCPUs (Intel Xeon).", "phonopy, phonon density of states from given force constants (12 atoms): 5 s on 4 vCPUs (Intel Xeon).", "phonopy, phonon dispersion from given force constants (12 atoms): 1 s on 4 vCPUs (Intel Xeon).", "Together these used 7.0 vCPU-hours."]}}